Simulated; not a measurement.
{"material": "RhIn on InGaAs₂(110)", "family": "metallic compounds on III–V and II–VI semiconductors", "design": {"semiconductor": "InGaAs2", "face": "(110)", "contact": "RhIn"}, "name": "RhIn on InGaAs₂(110)", "semiconductor": "InGaAs2", "semiconductor_face": "(110)", "contact": "RhIn", "contact_structure": "relaxed from COD 1539275", "contact_space_group": "Pm-3m", "spin": "none, so any magnetic order is left out", "terminating_element": null, "segregated_element": null, "method": "Periodic cells of alternating semiconductor and contact, each with two interfaces and its own orientation of the contact, which takes the strain. The learned potential PET-MAD chose each cell's endings and arrangement. Our DFT code then relaxed all but the semiconductor's middle in r²SCAN (PAW, 480 eV). A barrier joins r²SCAN's Fermi level to the bulk's HSE06 band edges through the electrostatic potential in that middle, with spin–orbit coupling in the valence edge. It and the interface energy are means of the cell's two interfaces. The interface energy is against the bulk semiconductor and the strained contact, whose strain energy is the learned potential's, at the chemical potentials given, which are in the middle of any range that is left free, and against the pure element for any added atoms. That with no reservoir has each cell at the potentials that favour it least, of those that the two crystals allow with the difference between the two mixed elements held as given. A relaxation has settled once its forces are under 0.12 eV/Å and the next step promises under 0.03 eV, or once they are under 0.35 eV/Å and two steps have gained under 0.03 eV.", "check_against_measurements": {"summary": "This method failed its comparison with measurements on such contacts. Against 47 published barriers of cleanly laid contacts on III–V crystals, nearly all pure metals and two on an antimony-covered face, it was 0.30 eV off (root mean square), and 0.19 eV too low on average. The difference between two contacts on one crystal was 0.22 eV off, which is worse than the 0.17 eV of predicting none, though the difference between two semiconductors under one metal did beat that. These compounds, the ordered alloys and interface energies are unchecked. So these values are this method's, and aren't known to be a real contact's.", "properties": {}}, "notes": ["arsenic's chemical potential is against its layers as r²SCAN relaxed them, which lie much further apart than in grey arsenic", "every interface is clean and at 0 K; the search lets the outer 3 to 4 Å of each crystal mix, which for a reactive metal can take up most or all of the contact, as that may be only 11 Å thick", "the search is short and can miss the lowest arrangement, and the barriers have no image lowering or band bending", "the k-mesh is shifted to leave out the zone's centre, so states at a band's very edge aren't sampled; a negative barrier means that the Fermi level lies in the band, and its size is rough", "VASP supplied the band edges' small steps from the k-mesh to the true extrema, and the spin–orbit shift", "the two mixed elements' chemical potentials differ as the energies of formation of InAs and GaAs do, or as nearly as the contact allows", "InGaAs₂ is an ordered crystal, which stands for the alloy with equal parts"], "caution": "Some of these results are doubtful; see the notes after them.", "electron_barrier_eV": 0.12, "hole_barrier_eV": 0.4, "hse06_band_gap_eV": 0.52, "interface_energy_J_per_m2": 0.8, "interface_energy_with_no_reservoir_J_per_m2": 1.0, "values_are": "means over the cells", "cells_without_a_result": 0, "barrier_standard_error_eV": 0.08, "barrier_standard_error_is": "from the 0.14 eV by which such a contact's cells usually scatter", "chemical_potentials_against_the_elements_eV": {"In": -0.36, "Ga": -0.49, "As": -0.36, "Rh": -0.67}, "cells": [{"contact_face": "(100)", "contact_strains_percent": [6.2, 0.3], "area_angstrom2": 98.4, "formula": "As52Ga24In73Rh36", "electron_barrier_eV": 0.18, "hole_barrier_eV": 0.34, "interface_energy_J_per_m2": 0.71, "k_mesh": [4, 4, 1], "largest_force_eV_per_angstrom": 0.04, "relaxation_settled": true, "thickest_mixed_layer_angstrom": 0.0, "contact_atoms": 81, "contact_atoms_over_3.6_angstrom_from_the_semiconductors": 63, "structure_from_the_learned_potential": {"lattice_angstrom": [[8.308, 5.92, 0.0], [-8.308, 5.92, 0.0], [-1.4, -1.981, 42.646]], "species": ["In", "In", "In", "In", "In", "In", "In", "In", "In", "Rh", "Rh", "Rh", "Rh", "Rh", "Rh", "Rh", "Rh", "Rh", "In", "In", "In", "In", "In", "In", "In", "In", "In", "As", "In", "As", "In", "As", "As", "In", "In", "Ga", "Ga", "As", "As", "Ga", "Ga", "As", "As", "As", "As", "As", "As", "In", "In", "In", "In", "Ga", "Ga", "Ga", "Ga", "As", "As", "As", "As", "As", "In", "As", "In", "As", "In", "As", "In", "Ga", "As", "Ga", "As", "Ga", "As", "Ga", "As", "As", "In", "As", "In", "As", "In", "As", "In", "Ga", "As", "Ga", "As", "Ga", "As", "Ga", "As", "As", "In", "As", "In", "As", "In", "As", "In", "Ga", "As", "Ga", "As", "Ga", "As", "Ga", "As", "As", "As", "As", "As", "In", "In", "In", "In", "Ga", "Ga", "Ga", "Ga", "As", "As", "As", "As", "As", "As", "In", "In", "As", "In", "As", "In", "In", "In", "In", "In", "In", "In", "In", "In", "In", "Rh", "Rh", "Rh", "Rh", "Rh", "Rh", "Rh", "Rh", "Rh", "In", "In", "In", "In", "In", "In", "In", "In", "In", "Rh", "Rh", "Rh", "Rh", "Rh", "Rh", "Rh", "Rh", "Rh", "In", "In", "In", "In", "In", "In", "In", "In", "In", "Rh", "Rh", "Rh", "Rh", "Rh", "Rh", "Rh", "Rh", "Rh"], "cartesian_positions_angstrom": [[-0.954, 3.634, -19.284], [2.703, 8.903, -19.256], [3.686, 4.293, -19.244], [-3.759, 5.637, -19.237], [0.876, 6.27, -19.231], [-0.028, 10.858, -19.232], [-1.902, 8.259, -19.232], [1.832, 1.663, -19.232], [5.511, 6.941, -19.222], [-3.326, 3.363, -17.728], [1.389, 3.987, -17.702], [-0.434, 1.326, -17.693], [-1.466, 5.914, -17.688], [3.208, 6.577, -17.672], [0.368, 8.544, -17.657], [-6.055, 5.277, -17.64], [6.002, 4.687, -17.643], [-4.195, 7.939, -17.635], [-0.943, 3.631, -16.258], [2.712, 8.824, -16.181], [0.841, 6.193, -16.068], [-1.892, 8.158, -16.114], [3.716, 4.38, -16.107], [5.545, 7.002, -16.066], [-0.04, 10.925, -16.065], [-3.785, 5.602, -16.052], [1.836, 1.642, -16.063], [0.073, 4.67, -13.65], [-2.148, 2.885, -13.618], [-4.064, 4.688, -13.472], [1.989, 2.831, -13.504], [4.1, 4.42, -13.427], [-0.028, 10.485, -13.406], [2.115, 8.995, -13.452], [-2.072, 8.823, -13.429], [4.148, 5.923, -11.464], [-0.009, 5.885, -11.464], [2.077, 7.277, -11.486], [6.24, 7.297, -11.469], [0.005, 11.856, -11.379], [-4.126, 5.944, -11.372], [-6.232, 7.262, -11.376], [-2.049, 7.267, -11.366], [4.163, 4.58, -9.359], [0.011, 4.553, -9.364], [-4.157, 4.544, -9.333], [0.004, 10.478, -9.323], [2.072, 8.868, -9.371], [-2.075, 2.964, -9.368], [2.094, 2.976, -9.338], [-2.073, 8.9, -9.318], [0.001, 5.917, -7.276], [4.159, 5.924, -7.269], [-4.156, 5.914, -7.263], [0.007, 11.847, -7.258], [6.238, 7.289, -7.281], [2.078, 7.282, -7.28], [-6.223, 7.287, -7.267], [-2.078, 7.276, -7.263], [-4.154, 4.557, -5.193], [2.077, 8.88, -5.193], [0.0, 10.478, -5.193], [-2.077, 8.88, -5.193], [0.0, 4.557, -5.193], [-2.077, 2.96, -5.193], [4.154, 4.557, -5.193], [2.077, 2.96, -5.193], [-4.154, 5.92, -3.116], [2.077, 7.283, -3.116], [-8.308, 5.92, -3.116], [-2.077, 7.283, -3.116], [0.0, 5.92, -3.116], [6.231, 7.283, -3.116], [4.154, 5.92, -3.116], [-6.231, 7.283, -3.116], [-4.154, 4.557, -1.038], [2.077, 8.88, -1.038], [0.0, 10.478, -1.038], [-2.077, 8.88, -1.038], [0.0, 4.557, -1.038], [-2.077, 2.96, -1.038], [4.154, 4.557, -1.038], [2.077, 2.96, -1.038], [-4.154, 5.92, 1.038], [2.077, 7.283, 1.038], [-8.308, 5.92, 1.038], [-2.077, 7.283, 1.038], [0.0, 5.92, 1.038], [6.231, 7.283, 1.038], [4.154, 5.92, 1.038], [-6.231, 7.283, 1.038], [-4.154, 4.557, 3.116], [2.077, 8.88, 3.116], [0.0, 10.478, 3.116], [-2.077, 8.88, 3.116], [0.0, 4.557, 3.116], [-2.077, 2.96, 3.116], [4.154, 4.557, 3.116], [2.077, 2.96, 3.116], [-4.154, 5.92, 5.193], [2.077, 7.283, 5.193], [-8.308, 5.92, 5.193], [-2.077, 7.283, 5.193], [0.0, 5.92, 5.193], [6.231, 7.283, 5.193], [4.154, 5.92, 5.193], [-6.231, 7.283, 5.193], [4.151, 4.555, 7.255], [-0.01, 10.462, 7.256], [-4.153, 4.552, 7.28], [-0.001, 4.578, 7.283], [2.072, 2.981, 7.251], [-2.072, 2.974, 7.262], [2.071, 8.88, 7.282], [-2.088, 8.865, 7.289], [0.016, 11.86, 9.298], [4.147, 5.938, 9.308], [-4.174, 5.88, 9.384], [-0.02, 5.92, 9.387], [-6.215, 7.26, 9.29], [6.22, 7.259, 9.301], [2.072, 7.294, 9.387], [-2.091, 7.273, 9.404], [4.115, 4.562, 11.328], [-0.059, 4.417, 11.348], [2.074, 2.9, 11.348], [-2.05, 8.997, 11.365], [0.083, 10.602, 11.395], [-2.173, 2.834, 11.426], [-4.092, 4.669, 11.57], [1.996, 8.796, 11.539], [0.361, 11.509, 13.974], [4.104, 4.991, 13.988], [5.982, 7.547, 13.98], [-3.324, 6.18, 13.987], [-0.451, 4.366, 14.031], [1.381, 6.99, 13.98], [2.252, 2.222, 14.029], [-1.45, 8.808, 14.092], [3.199, 9.537, 14.177], [-0.052, 2.007, 15.559], [1.834, 4.676, 15.565], [6.395, 5.264, 15.564], [-3.796, 8.531, 15.576], [-0.959, 6.565, 15.596], [-5.634, 5.902, 15.61], [-2.78, 3.975, 15.623], [3.708, 7.233, 15.618], [0.814, 9.272, 15.649], [1.343, 6.931, 17.138], [-3.293, 6.259, 17.149], [5.974, 7.572, 17.149], [2.24, 2.33, 17.148], [4.113, 4.927, 17.153], [0.382, 11.547, 17.157], [-0.482, 4.281, 17.164], [-1.464, 8.891, 17.172], [3.186, 9.543, 17.202], [-5.602, 5.941, 18.73], [-3.752, 8.559, 18.736], [6.405, 5.273, 18.736], [-2.804, 3.955, 18.741], [-0.973, 6.587, 18.722], [0.863, 9.224, 18.744], [-0.048, 1.99, 18.738], [1.804, 4.623, 18.734], [3.651, 7.24, 18.732], [0.408, 11.524, 20.28], [2.259, 2.322, 20.282], [4.103, 4.948, 20.29], [3.178, 9.55, 20.288], [-3.285, 6.26, 20.273], [-1.439, 8.886, 20.285], [5.95, 7.578, 20.278], [-0.509, 4.289, 20.29], [1.331, 6.92, 20.271], [-5.59, 5.938, 21.825], [-3.737, 8.57, 21.834], [6.42, 5.267, 21.83], [-2.832, 3.97, 21.836], [-0.983, 6.584, 21.827], [0.864, 9.224, 21.832], [-0.034, 1.983, 21.826], [1.798, 4.62, 21.842], [3.634, 7.25, 21.822]]}, "structure_relaxed_in_r2scan": {"lattice_angstrom": [[8.308, 5.92, 0.0], [-8.308, 5.92, 0.0], [-1.402, -1.991, 42.61]], "species": ["In", "In", "In", "In", "In", "In", "In", "In", "In", "Rh", "Rh", "Rh", "Rh", "Rh", "Rh", "Rh", "Rh", "Rh", "In", "In", "In", "In", "In", "In", "In", "In", "In", "As", "In", "As", "In", "As", "As", "In", "In", "Ga", "Ga", "As", "As", "Ga", "Ga", "As", "As", "As", "As", "As", "As", "In", "In", "In", "In", "Ga", "Ga", "Ga", "Ga", "As", "As", "As", "As", "As", "In", "As", "In", "As", "In", "As", "In", "Ga", "As", "Ga", "As", "Ga", "As", "Ga", "As", "As", "In", "As", "In", "As", "In", "As", "In", "Ga", "As", "Ga", "As", "Ga", "As", "Ga", "As", "As", "In", "As", "In", "As", "In", "As", "In", "Ga", "As", "Ga", "As", "Ga", "As", "Ga", "As", "As", "As", "As", "As", "In", "In", "In", "In", "Ga", "Ga", "Ga", "Ga", "As", "As", "As", "As", "As", "As", "In", "In", "As", "In", "As", "In", "In", "In", "In", "In", "In", "In", "In", "In", "In", "Rh", "Rh", "Rh", "Rh", "Rh", "Rh", "Rh", "Rh", "Rh", "In", "In", "In", "In", "In", "In", "In", "In", "In", "Rh", "Rh", "Rh", "Rh", "Rh", "Rh", "Rh", "Rh", "Rh", "In", "In", "In", "In", "In", "In", "In", "In", "In", "Rh", "Rh", "Rh", "Rh", "Rh", "Rh", "Rh", "Rh", "Rh"], "cartesian_positions_angstrom": [[-0.951, 3.636, -19.278], [2.704, 8.902, -19.242], [3.697, 4.296, -19.239], [-3.762, 5.645, -19.247], [0.882, 6.27, -19.234], [-0.029, 10.862, -19.229], [-1.909, 8.272, -19.223], [1.842, 1.671, -19.228], [5.521, 6.957, -19.214], [-3.326, 3.38, -17.744], [1.411, 3.992, -17.719], [-0.412, 1.34, -17.717], [-1.478, 5.923, -17.72], [3.219, 6.576, -17.693], [0.355, 8.524, -17.685], [-6.063, 5.272, -17.67], [6.007, 4.712, -17.661], [-4.191, 7.926, -17.664], [-0.941, 3.638, -16.275], [2.688, 8.8, -16.175], [0.84, 6.191, -16.094], [-1.893, 8.151, -16.1], [3.74, 4.381, -16.114], [5.568, 7.034, -16.063], [-0.038, 10.925, -16.079], [-3.798, 5.6, -16.07], [1.846, 1.647, -16.05], [0.067, 4.678, -13.689], [-2.209, 2.82, -13.618], [-4.049, 4.723, -13.47], [1.979, 2.805, -13.494], [4.093, 4.411, -13.436], [-0.026, 10.502, -13.416], [2.134, 9.019, -13.449], [-2.066, 8.818, -13.433], [4.138, 5.912, -11.464], [-0.021, 5.882, -11.463], [2.07, 7.272, -11.495], [6.23, 7.281, -11.434], [0.002, 11.852, -11.371], [-4.123, 5.957, -11.353], [-6.238, 7.256, -11.352], [-2.048, 7.276, -11.354], [4.16, 4.579, -9.355], [0.006, 4.555, -9.361], [-4.166, 4.543, -9.328], [0.003, 10.477, -9.318], [2.065, 8.858, -9.38], [-2.08, 2.966, -9.358], [2.091, 2.978, -9.33], [-2.073, 8.901, -9.312], [-0.001, 5.919, -7.275], [4.158, 5.926, -7.269], [-4.16, 5.916, -7.26], [0.008, 11.849, -7.257], [6.236, 7.288, -7.276], [2.075, 7.282, -7.28], [-6.226, 7.288, -7.262], [-2.083, 7.275, -7.261], [-4.154, 4.557, -5.193], [2.077, 8.88, -5.193], [0.0, 10.478, -5.193], [-2.077, 8.88, -5.193], [0.0, 4.557, -5.193], [-2.077, 2.96, -5.193], [4.154, 4.557, -5.193], [2.077, 2.96, -5.193], [-4.154, 5.92, -3.116], [2.077, 7.283, -3.116], [-8.308, 5.92, -3.116], [-2.077, 7.283, -3.116], [0.0, 5.92, -3.116], [6.231, 7.283, -3.116], [4.154, 5.92, -3.116], [-6.231, 7.283, -3.116], [-4.154, 4.557, -1.038], [2.077, 8.88, -1.038], [0.0, 10.478, -1.038], [-2.077, 8.88, -1.038], [0.0, 4.557, -1.038], [-2.077, 2.96, -1.038], [4.154, 4.557, -1.038], [2.077, 2.96, -1.038], [-4.154, 5.92, 1.038], [2.077, 7.283, 1.038], [-8.308, 5.92, 1.038], [-2.077, 7.283, 1.038], [0.0, 5.92, 1.038], [6.231, 7.283, 1.038], [4.154, 5.92, 1.038], [-6.231, 7.283, 1.038], [-4.154, 4.557, 3.116], [2.077, 8.88, 3.116], [0.0, 10.478, 3.116], [-2.077, 8.88, 3.116], [0.0, 4.557, 3.116], [-2.077, 2.96, 3.116], [4.154, 4.557, 3.116], [2.077, 2.96, 3.116], [-4.154, 5.92, 5.193], [2.077, 7.283, 5.193], [-8.308, 5.92, 5.193], [-2.077, 7.283, 5.193], [0.0, 5.92, 5.193], [6.231, 7.283, 5.193], [4.154, 5.92, 5.193], [-6.231, 7.283, 5.193], [4.155, 4.552, 7.251], [-0.014, 10.461, 7.254], [-4.154, 4.555, 7.28], [-0.0, 4.578, 7.281], [2.077, 2.983, 7.247], [-2.07, 2.977, 7.256], [2.07, 8.881, 7.278], [-2.09, 8.854, 7.298], [0.026, 11.875, 9.281], [4.152, 5.933, 9.301], [-4.179, 5.878, 9.384], [-0.024, 5.912, 9.39], [-6.207, 7.273, 9.283], [6.22, 7.256, 9.279], [2.07, 7.28, 9.36], [-2.09, 7.271, 9.416], [4.123, 4.581, 11.342], [-0.065, 4.411, 11.363], [2.084, 2.899, 11.36], [-2.024, 9.018, 11.371], [0.099, 10.64, 11.394], [-2.18, 2.803, 11.424], [-4.096, 4.673, 11.608], [1.943, 8.742, 11.542], [0.341, 11.507, 13.997], [4.1, 4.991, 14.009], [5.988, 7.556, 13.978], [-3.33, 6.173, 14.02], [-0.428, 4.369, 14.042], [1.397, 7.026, 13.994], [2.246, 2.218, 14.024], [-1.484, 8.786, 14.097], [3.198, 9.539, 14.204], [-0.049, 1.999, 15.591], [1.836, 4.705, 15.592], [6.385, 5.26, 15.599], [-3.816, 8.51, 15.612], [-0.955, 6.558, 15.616], [-5.652, 5.906, 15.642], [-2.763, 3.973, 15.652], [3.725, 7.243, 15.646], [0.807, 9.282, 15.675], [1.345, 6.944, 17.146], [-3.293, 6.257, 17.161], [5.981, 7.571, 17.159], [2.232, 2.335, 17.149], [4.111, 4.925, 17.16], [0.374, 11.549, 17.173], [-0.476, 4.279, 17.17], [-1.47, 8.883, 17.168], [3.184, 9.544, 17.208], [-5.605, 5.941, 18.726], [-3.756, 8.555, 18.734], [6.403, 5.263, 18.732], [-2.805, 3.954, 18.739], [-0.972, 6.587, 18.719], [0.856, 9.225, 18.745], [-0.046, 1.991, 18.74], [1.805, 4.627, 18.73], [3.654, 7.24, 18.728], [0.408, 11.522, 20.272], [2.26, 2.323, 20.268], [4.105, 4.95, 20.279], [3.176, 9.548, 20.271], [-3.286, 6.257, 20.265], [-1.442, 8.88, 20.268], [5.952, 7.576, 20.268], [-0.508, 4.289, 20.277], [1.329, 6.92, 20.264], [-5.59, 5.94, 21.797], [-3.737, 8.573, 21.812], [6.426, 5.264, 21.805], [-2.831, 3.965, 21.812], [-0.987, 6.577, 21.81], [0.857, 9.217, 21.813], [-0.034, 1.98, 21.808], [1.8, 4.618, 21.818], [3.629, 7.246, 21.799]]}}, {"contact_face": "(210)", "contact_strains_percent": [6.2, 0.9], "area_angstrom2": 73.8, "formula": "As34Ga17In44Rh25", "electron_barrier_eV": 0.1, "hole_barrier_eV": 0.42, "interface_energy_J_per_m2": 0.85, "rough_electron_barriers_at_the_semiconductors_upper_and_lower_faces_from_the_field_in_its_middle_eV": [0.19, 0.0], "k_mesh": [4, 4, 1], "largest_force_eV_per_angstrom": 0.065, "relaxation_settled": true, "thickest_mixed_layer_angstrom": 0.0, "contact_atoms": 52, "contact_atoms_over_3.6_angstrom_from_the_semiconductors": 33, "structure_from_the_learned_potential": {"lattice_angstrom": [[4.154, 5.92, 0.0], [-8.308, 5.92, 0.0], [2.521, -2.223, 36.206]], "species": ["In", "In", "In", "Rh", "Rh", "Rh", "In", "In", "In", "Rh", "Rh", "Rh", "In", "In", "In", "Rh", "Ga", "Ga", "As", "As", "In", "As", "In", "As", "In", "Ga", "Ga", "Ga", "As", "As", "As", "As", "In", "As", "In", "As", "In", "Ga", "As", "Ga", "As", "Ga", "As", "As", "In", "As", "In", "As", "In", "Ga", "As", "Ga", "As", "Ga", "As", "As", "In", "As", "In", "As", "In", "Ga", "As", "Ga", "As", "Ga", "As", "As", "As", "As", "In", "In", "In", "Ga", "Ga", "As", "As", "Ga", "As", "As", "As", "In", "In", "As", "In", "In", "In", "Rh", "Rh", "Rh", "In", "In", "In", "Rh", "Rh", "Rh", "In", "In", "In", "Rh", "Rh", "Rh", "In", "In", "In", "Rh", "Rh", "Rh", "In", "In", "In", "Rh", "Rh", "Rh", "In", "In", "In", "Rh", "Rh", "Rh"], "cartesian_positions_angstrom": [[-1.443, 2.645, -15.043], [-7.036, 6.656, -15.035], [-4.248, 4.676, -15.018], [1.203, 3.434, -14.298], [-1.657, 5.468, -14.298], [-4.382, 7.422, -14.243], [1.036, 6.15, -13.669], [-1.77, 8.208, -13.634], [-4.532, 10.153, -13.601], [-6.092, 5.118, -12.988], [-3.222, 3.014, -12.985], [-0.55, 1.099, -12.782], [-0.62, 3.921, -12.275], [-6.138, 7.809, -12.143], [-3.317, 5.906, -12.077], [-0.538, 6.746, -11.485], [-0.837, 9.577, -11.336], [-3.549, 11.458, -11.187], [1.814, 7.526, -11.207], [0.053, 4.914, -9.614], [-6.203, 9.033, -9.606], [-3.998, 4.862, -9.423], [-2.144, 8.035, -9.598], [-3.883, 10.223, -9.16], [-1.975, 3.238, -9.1], [0.027, 5.914, -7.27], [-4.064, 11.832, -7.254], [-4.275, 5.962, -7.228], [-6.271, 7.432, -7.396], [2.133, 7.265, -7.27], [-2.087, 7.176, -7.182], [-4.154, 4.557, -5.193], [-2.077, 8.88, -5.193], [-4.154, 10.478, -5.193], [-6.231, 8.88, -5.193], [0.0, 4.557, -5.193], [-2.077, 2.96, -5.193], [-4.154, 5.92, -3.116], [-2.077, 7.283, -3.116], [-8.308, 5.92, -3.116], [-6.231, 7.283, -3.116], [0.0, 5.92, -3.116], [2.077, 7.283, -3.116], [-4.154, 4.557, -1.038], [-2.077, 8.88, -1.038], [-4.154, 10.478, -1.038], [-6.231, 8.88, -1.038], [0.0, 4.557, -1.038], [-2.077, 2.96, -1.038], [-4.154, 5.92, 1.038], [-2.077, 7.283, 1.038], [-8.308, 5.92, 1.038], [-6.231, 7.283, 1.038], [0.0, 5.92, 1.038], [2.077, 7.283, 1.038], [-4.154, 4.557, 3.116], [-2.077, 8.88, 3.116], [-4.154, 10.478, 3.116], [-6.231, 8.88, 3.116], [0.0, 4.557, 3.116], [-2.077, 2.96, 3.116], [-4.154, 5.92, 5.193], [-2.077, 7.283, 5.193], [-8.308, 5.92, 5.193], [-6.231, 7.283, 5.193], [0.0, 5.92, 5.193], [2.077, 7.283, 5.193], [-0.042, 4.357, 7.073], [-4.119, 4.676, 7.283], [-4.16, 10.475, 7.317], [-2.031, 9.011, 7.161], [-2.179, 2.884, 7.335], [-6.208, 8.775, 7.435], [-0.251, 5.702, 9.054], [-4.104, 6.205, 9.256], [1.941, 6.882, 9.225], [-1.953, 7.497, 9.247], [-4.063, 11.742, 9.485], [-6.24, 7.4, 9.802], [-1.102, 3.983, 10.671], [-3.377, 4.81, 11.099], [-1.211, 8.824, 11.443], [1.557, 7.324, 11.693], [-4.322, 10.614, 11.819], [-5.763, 8.49, 12.578], [-0.051, 4.824, 12.932], [-2.832, 6.68, 12.976], [-2.821, 9.439, 13.45], [2.519, 5.713, 13.57], [-0.232, 7.506, 13.677], [-7.3, 6.276, 14.137], [-4.49, 4.347, 14.235], [-1.711, 2.447, 14.323], [0.942, 3.097, 14.826], [-4.76, 7.101, 14.834], [-1.883, 5.118, 15.068], [-4.792, 9.846, 15.534], [-2.052, 7.911, 15.686], [0.755, 5.917, 15.704], [3.397, 6.694, 16.348], [0.618, 8.721, 16.391], [-2.201, 10.667, 16.312], [-6.466, 7.511, 16.991], [-0.856, 3.551, 17.047], [-3.718, 5.577, 17.012], [1.758, 4.332, 17.721], [-1.045, 6.358, 17.762], [-3.855, 8.321, 17.718], [-3.952, 11.067, 18.399], [1.6, 7.136, 18.425], [-1.194, 9.118, 18.414], [0.082, 2.004, 19.122], [-2.699, 4.004, 19.091], [-5.481, 5.959, 19.072], [-5.619, 8.708, 19.815], [-0.069, 4.792, 19.808], [-2.834, 6.745, 19.809], [2.578, 5.571, 20.471], [-0.202, 7.566, 20.495], [-2.979, 9.501, 20.48]]}, "structure_relaxed_in_r2scan": {"lattice_angstrom": [[4.154, 5.92, 0.0], [-8.308, 5.92, 0.0], [2.528, -2.209, 36.154]], "species": ["In", "In", "In", "Rh", "Rh", "Rh", "In", "In", "In", "Rh", "Rh", "Rh", "In", "In", "In", "Rh", "Ga", "Ga", "As", "As", "In", "As", "In", "As", "In", "Ga", "Ga", "Ga", "As", "As", "As", "As", "In", "As", "In", "As", "In", "Ga", "As", "Ga", "As", "Ga", "As", "As", "In", "As", "In", "As", "In", "Ga", "As", "Ga", "As", "Ga", "As", "As", "In", "As", "In", "As", "In", "Ga", "As", "Ga", "As", "Ga", "As", "As", "As", "As", "In", "In", "In", "Ga", "Ga", "As", "As", "Ga", "As", "As", "As", "In", "In", "As", "In", "In", "In", "Rh", "Rh", "Rh", "In", "In", "In", "Rh", "Rh", "Rh", "In", "In", "In", "Rh", "Rh", "Rh", "In", "In", "In", "Rh", "Rh", "Rh", "In", "In", "In", "Rh", "Rh", "Rh", "In", "In", "In", "Rh", "Rh", "Rh"], "cartesian_positions_angstrom": [[-1.449, 2.634, -15.025], [-7.042, 6.649, -15.016], [-4.248, 4.678, -15.022], [1.196, 3.428, -14.305], [-1.648, 5.457, -14.312], [-4.389, 7.43, -14.272], [1.045, 6.139, -13.625], [-1.789, 8.216, -13.626], [-4.521, 10.148, -13.602], [-6.05, 5.112, -13.014], [-3.27, 3.054, -13.024], [-0.53, 1.074, -12.842], [-0.633, 3.906, -12.289], [-6.14, 7.805, -12.142], [-3.325, 5.906, -12.097], [-0.587, 6.811, -11.552], [-0.847, 9.558, -11.319], [-3.525, 11.455, -11.206], [1.817, 7.56, -11.244], [0.057, 4.887, -9.637], [-6.188, 9.006, -9.608], [-4.003, 4.847, -9.406], [-2.212, 8.013, -9.613], [-3.884, 10.246, -9.155], [-1.977, 3.228, -9.1], [0.022, 5.907, -7.29], [-4.054, 11.833, -7.252], [-4.264, 5.962, -7.216], [-6.257, 7.43, -7.38], [2.136, 7.263, -7.268], [-2.088, 7.175, -7.176], [-4.154, 4.557, -5.193], [-2.077, 8.88, -5.193], [-4.154, 10.478, -5.193], [-6.231, 8.88, -5.193], [0.0, 4.557, -5.193], [-2.077, 2.96, -5.193], [-4.154, 5.92, -3.116], [-2.077, 7.283, -3.116], [-8.308, 5.92, -3.116], [-6.231, 7.283, -3.116], [0.0, 5.92, -3.116], [2.077, 7.283, -3.116], [-4.154, 4.557, -1.038], [-2.077, 8.88, -1.038], [-4.154, 10.478, -1.038], [-6.231, 8.88, -1.038], [0.0, 4.557, -1.038], [-2.077, 2.96, -1.038], [-4.154, 5.92, 1.038], [-2.077, 7.283, 1.038], [-8.308, 5.92, 1.038], [-6.231, 7.283, 1.038], [0.0, 5.92, 1.038], [2.077, 7.283, 1.038], [-4.154, 4.557, 3.116], [-2.077, 8.88, 3.116], [-4.154, 10.478, 3.116], [-6.231, 8.88, 3.116], [0.0, 4.557, 3.116], [-2.077, 2.96, 3.116], [-4.154, 5.92, 5.193], [-2.077, 7.283, 5.193], [-8.308, 5.92, 5.193], [-6.231, 7.283, 5.193], [0.0, 5.92, 5.193], [2.077, 7.283, 5.193], [-0.045, 4.356, 7.078], [-4.102, 4.677, 7.276], [-4.165, 10.475, 7.308], [-2.026, 9.027, 7.144], [-2.176, 2.864, 7.354], [-6.209, 8.772, 7.446], [-0.262, 5.708, 9.055], [-4.092, 6.232, 9.235], [1.95, 6.833, 9.19], [-1.942, 7.522, 9.239], [-4.056, 11.709, 9.505], [-6.242, 7.39, 9.782], [-1.118, 3.988, 10.702], [-3.383, 4.83, 11.087], [-1.194, 8.822, 11.478], [1.623, 7.364, 11.675], [-4.322, 10.619, 11.844], [-5.728, 8.503, 12.59], [-0.038, 4.837, 12.943], [-2.845, 6.676, 12.999], [-2.777, 9.414, 13.496], [2.49, 5.788, 13.61], [-0.231, 7.49, 13.689], [-7.324, 6.25, 14.125], [-4.489, 4.341, 14.257], [-1.728, 2.464, 14.342], [0.949, 3.07, 14.83], [-4.813, 7.1, 14.842], [-1.89, 5.102, 15.077], [-4.794, 9.858, 15.495], [-2.056, 7.909, 15.68], [0.756, 5.906, 15.701], [3.392, 6.717, 16.378], [0.607, 8.713, 16.399], [-2.195, 10.662, 16.339], [-6.474, 7.508, 16.99], [-0.858, 3.559, 17.049], [-3.717, 5.582, 17.002], [1.771, 4.319, 17.696], [-1.036, 6.37, 17.735], [-3.874, 8.335, 17.692], [-3.957, 11.069, 18.382], [1.599, 7.132, 18.414], [-1.203, 9.116, 18.406], [0.086, 2.014, 19.116], [-2.717, 4.002, 19.079], [-5.481, 5.953, 19.056], [-5.614, 8.705, 19.79], [-0.069, 4.799, 19.767], [-2.834, 6.752, 19.761], [2.579, 5.555, 20.442], [-0.201, 7.568, 20.454], [-2.992, 9.513, 20.456]]}}, {"contact_face": "(100)", "contact_strains_percent": [6.4, 0.0], "area_angstrom2": 98.4, "formula": "As52Ga24In73Rh36", "electron_barrier_eV": 0.08, "hole_barrier_eV": 0.43, "interface_energy_J_per_m2": 0.83, "rough_electron_barriers_at_the_semiconductors_upper_and_lower_faces_from_the_field_in_its_middle_eV": [0.18, -0.01], "k_mesh": [4, 2, 1], "largest_force_eV_per_angstrom": 0.08, "relaxation_settled": true, "thickest_mixed_layer_angstrom": 0.0, "contact_atoms": 81, "contact_atoms_over_3.6_angstrom_from_the_semiconductors": 62, "structure_from_the_learned_potential": {"lattice_angstrom": [[4.154, 5.92, 0.0], [-12.462, 5.92, 0.0], [-2.084, 1.57, 42.566]], "species": ["In", "In", "In", "In", "In", "In", "In", "In", "In", "Rh", "Rh", "Rh", "Rh", "Rh", "Rh", "Rh", "Rh", "Rh", "In", "In", "In", "In", "In", "In", "In", "In", "In", "As", "As", "In", "In", "As", "As", "In", "In", "Ga", "Ga", "As", "Ga", "As", "Ga", "As", "As", "As", "As", "As", "As", "In", "In", "In", "In", "Ga", "Ga", "Ga", "Ga", "As", "As", "As", "As", "As", "In", "As", "In", "As", "In", "As", "In", "Ga", "As", "Ga", "As", "Ga", "As", "Ga", "As", "As", "In", "As", "In", "As", "In", "As", "In", "Ga", "As", "Ga", "As", "Ga", "As", "Ga", "As", "As", "In", "As", "In", "As", "In", "As", "In", "Ga", "As", "Ga", "As", "Ga", "As", "Ga", "As", "As", "As", "As", "As", "In", "In", "In", "In", "Ga", "Ga", "Ga", "Ga", "As", "As", "As", "As", "As", "As", "As", "In", "In", "In", "As", "In", "In", "In", "In", "In", "In", "In", "In", "In", "In", "Rh", "Rh", "Rh", "Rh", "Rh", "Rh", "Rh", "Rh", "Rh", "In", "In", "In", "In", "In", "In", "In", "In", "In", "Rh", "Rh", "Rh", "Rh", "Rh", "Rh", "Rh", "Rh", "Rh", "In", "In", "In", "In", "In", "In", "In", "In", "In", "Rh", "Rh", "Rh", "Rh", "Rh", "Rh", "Rh", "Rh", "Rh"], "cartesian_positions_angstrom": [[-5.842, 5.186, -19.265], [-2.592, 4.534, -19.248], [-2.143, 7.844, -19.248], [0.62, 3.86, -19.17], [-8.639, 9.111, -19.136], [-5.396, 8.491, -19.212], [-9.096, 5.847, -19.167], [1.105, 7.18, -19.187], [0.174, 0.602, -19.107], [-4.002, 6.546, -17.718], [-4.441, 3.244, -17.706], [2.452, 5.209, -17.607], [-7.671, 3.876, -17.663], [-6.763, 10.422, -17.593], [-0.771, 5.918, -17.643], [-7.238, 7.079, -17.62], [-1.212, 2.612, -17.559], [-10.549, 7.739, -17.274], [-8.553, 9.054, -16.076], [-2.668, 4.639, -16.145], [-5.772, 5.168, -16.118], [0.564, 4.029, -16.066], [-5.33, 8.364, -16.089], [-2.138, 7.781, -16.097], [0.103, 0.396, -15.895], [1.078, 7.186, -16.018], [-9.007, 5.718, -15.966], [-4.157, 4.649, -13.665], [-8.229, 10.701, -13.506], [-2.266, 2.624, -13.599], [-2.103, 8.875, -13.547], [-0.142, 4.297, -13.461], [-8.239, 4.771, -13.471], [-6.125, 9.014, -13.472], [2.181, 3.066, -13.418], [-4.132, 5.935, -11.518], [-0.037, 5.8, -11.429], [-2.047, 7.269, -11.468], [-8.243, 5.976, -11.37], [-6.185, 7.35, -11.452], [-8.303, 11.868, -11.336], [-2.142, 1.264, -11.382], [-10.335, 7.288, -11.438], [-4.157, 4.582, -9.403], [-8.26, 4.578, -9.332], [-0.037, 4.502, -9.328], [-8.282, 10.476, -9.31], [-2.05, 8.869, -9.37], [-2.131, 2.936, -9.344], [-6.18, 8.909, -9.34], [-10.378, 8.9, -9.344], [-4.149, 5.914, -7.285], [-0.01, 5.907, -7.267], [-8.29, 5.93, -7.256], [-8.3, 11.854, -7.249], [-2.072, 7.284, -7.283], [-6.214, 7.292, -7.276], [-2.088, 1.349, -7.267], [-10.372, 7.288, -7.276], [-8.308, 4.557, -5.193], [-6.231, 8.88, -5.193], [-4.154, 4.557, -5.193], [-6.231, 2.96, -5.193], [-8.308, 10.478, -5.193], [-10.385, 8.88, -5.193], [0.0, 4.557, -5.193], [-2.077, 2.96, -5.193], [-8.308, 5.92, -3.116], [-6.231, 7.283, -3.116], [-4.154, 5.92, -3.116], [-2.077, 7.283, -3.116], [-12.462, 5.92, -3.116], [-10.385, 7.283, -3.116], [0.0, 5.92, -3.116], [-2.077, 1.363, -3.116], [-8.308, 4.557, -1.038], [-6.231, 8.88, -1.038], [-4.154, 4.557, -1.038], [-6.231, 2.96, -1.038], [-8.308, 10.478, -1.038], [-10.385, 8.88, -1.038], [0.0, 4.557, -1.038], [-2.077, 2.96, -1.038], [-8.308, 5.92, 1.038], [-6.231, 7.283, 1.038], [-4.154, 5.92, 1.038], [-2.077, 7.283, 1.038], [-12.462, 5.92, 1.038], [-10.385, 7.283, 1.038], [0.0, 5.92, 1.038], [-2.077, 1.363, 1.038], [-8.308, 4.557, 3.116], [-6.231, 8.88, 3.116], [-4.154, 4.557, 3.116], [-2.077, 8.88, 3.116], [-8.308, 10.478, 3.116], [-10.385, 8.88, 3.116], [0.0, 4.557, 3.116], [-2.077, 2.96, 3.116], [-8.308, 5.92, 5.193], [-6.231, 7.283, 5.193], [-4.154, 5.92, 5.193], [-2.077, 7.283, 5.193], [-12.462, 5.92, 5.193], [-10.385, 7.283, 5.193], [0.0, 5.92, 5.193], [-2.077, 1.363, 5.193], [-8.322, 4.517, 7.224], [-4.127, 4.566, 7.244], [-8.345, 10.443, 7.252], [0.005, 4.588, 7.31], [-2.051, 8.898, 7.259], [-2.049, 2.965, 7.273], [-10.426, 8.859, 7.285], [-6.267, 8.86, 7.306], [-4.143, 5.981, 9.265], [-8.325, 5.867, 9.272], [-8.332, 11.734, 9.361], [0.021, 5.977, 9.402], [-10.437, 7.193, 9.328], [-2.034, 1.375, 9.367], [-2.056, 7.333, 9.361], [-6.256, 7.249, 9.399], [-8.394, 10.254, 11.352], [-4.094, 4.747, 11.339], [-8.417, 4.475, 11.324], [-1.994, 9.006, 11.367], [-2.065, 3.024, 11.403], [-10.535, 8.682, 11.472], [0.012, 4.75, 11.564], [-6.329, 8.537, 11.698], [-8.156, 6.153, 13.438], [-4.652, 5.865, 13.792], [-7.611, 10.255, 13.95], [-1.397, 5.368, 13.996], [-11.114, 7.438, 13.967], [-1.893, 2.087, 14.008], [-0.942, 8.554, 13.98], [1.703, 4.861, 14.034], [-4.193, 9.144, 14.099], [-6.447, 7.841, 14.345], [-2.813, 7.234, 15.53], [-6.565, 4.704, 15.487], [-3.312, 4.098, 15.545], [-9.779, 5.471, 15.508], [-9.387, 8.898, 15.577], [3.609, 6.179, 15.57], [-0.08, 3.478, 15.622], [0.398, 6.744, 15.622], [-7.853, 6.852, 16.847], [-4.735, 6.084, 17.033], [-7.446, 10.054, 17.077], [-5.179, 2.802, 17.097], [-11.128, 7.427, 17.116], [-1.929, 2.169, 17.163], [-1.463, 5.406, 17.161], [1.772, 4.801, 17.18], [-4.254, 9.37, 17.083], [-9.273, 8.722, 18.674], [-9.738, 5.442, 18.601], [-6.084, 8.063, 18.626], [-0.072, 3.461, 18.759], [3.617, 6.133, 18.712], [-3.315, 4.104, 18.711], [0.373, 6.758, 18.725], [-6.546, 4.82, 18.631], [-2.886, 7.414, 18.638], [-7.456, 10.058, 20.209], [-7.924, 6.759, 20.165], [-4.236, 9.395, 20.192], [1.775, 4.785, 20.281], [-11.139, 7.412, 20.249], [-1.468, 5.448, 20.267], [-1.93, 2.148, 20.295], [-4.694, 6.103, 20.202], [-5.172, 2.81, 20.228], [-9.318, 8.736, 21.799], [-9.769, 5.44, 21.744], [-6.083, 8.085, 21.752], [-0.08, 3.465, 21.867], [3.612, 6.106, 21.82], [-3.3, 4.119, 21.803], [0.387, 6.752, 21.846], [-6.536, 4.791, 21.734], [-2.849, 7.433, 21.778]]}, "structure_relaxed_in_r2scan": {"lattice_angstrom": [[4.154, 5.92, 0.0], [-12.462, 5.92, 0.0], [-2.082, 1.571, 42.562]], "species": ["In", "In", "In", "In", "In", "In", "In", "In", "In", "Rh", "Rh", "Rh", "Rh", "Rh", "Rh", "Rh", "Rh", "Rh", "In", "In", "In", "In", "In", "In", "In", "In", "In", "As", "As", "In", "In", "As", "As", "In", "In", "Ga", "Ga", "As", "Ga", "As", "Ga", "As", "As", "As", "As", "As", "As", "In", "In", "In", "In", "Ga", "Ga", "Ga", "Ga", "As", "As", "As", "As", "As", "In", "As", "In", "As", "In", "As", "In", "Ga", "As", "Ga", "As", "Ga", "As", "Ga", "As", "As", "In", "As", "In", "As", "In", "As", "In", "Ga", "As", "Ga", "As", "Ga", "As", "Ga", "As", "As", "In", "As", "In", "As", "In", "As", "In", "Ga", "As", "Ga", "As", "Ga", "As", "Ga", "As", "As", "As", "As", "As", "In", "In", "In", "In", "Ga", "Ga", "Ga", "Ga", "As", "As", "As", "As", "As", "As", "As", "In", "In", "In", "As", "In", "In", "In", "In", "In", "In", "In", "In", "In", "In", "Rh", "Rh", "Rh", "Rh", "Rh", "Rh", "Rh", "Rh", "Rh", "In", "In", "In", "In", "In", "In", "In", "In", "In", "Rh", "Rh", "Rh", "Rh", "Rh", "Rh", "Rh", "Rh", "Rh", "In", "In", "In", "In", "In", "In", "In", "In", "In", "Rh", "Rh", "Rh", "Rh", "Rh", "Rh", "Rh", "Rh", "Rh"], "cartesian_positions_angstrom": [[-5.842, 5.183, -19.272], [-2.585, 4.544, -19.262], [-2.14, 7.845, -19.257], [0.634, 3.871, -19.179], [-8.638, 9.116, -19.144], [-5.399, 8.492, -19.218], [-9.106, 5.852, -19.181], [1.102, 7.181, -19.195], [0.173, 0.614, -19.111], [-3.986, 6.549, -17.747], [-4.446, 3.257, -17.759], [2.45, 5.218, -17.654], [-7.691, 3.887, -17.688], [-6.759, 10.427, -17.644], [-0.765, 5.928, -17.649], [-7.235, 7.059, -17.675], [-1.225, 2.655, -17.632], [-10.564, 7.744, -17.264], [-8.554, 9.056, -16.113], [-2.677, 4.64, -16.169], [-5.776, 5.176, -16.141], [0.558, 4.03, -16.072], [-5.35, 8.352, -16.099], [-2.135, 7.81, -16.109], [0.092, 0.381, -15.911], [1.094, 7.217, -16.025], [-9.012, 5.729, -15.972], [-4.166, 4.68, -13.679], [-8.222, 10.659, -13.531], [-2.309, 2.588, -13.589], [-2.093, 8.839, -13.548], [-0.167, 4.296, -13.452], [-8.23, 4.784, -13.477], [-6.086, 8.963, -13.478], [2.15, 3.066, -13.366], [-4.123, 5.932, -11.506], [-0.032, 5.808, -11.42], [-2.045, 7.275, -11.436], [-8.238, 5.969, -11.371], [-6.176, 7.342, -11.418], [-8.31, 11.852, -11.344], [-2.136, 1.261, -11.352], [-10.342, 7.262, -11.409], [-4.157, 4.588, -9.388], [-8.258, 4.583, -9.324], [-0.04, 4.513, -9.32], [-8.282, 10.471, -9.31], [-2.049, 8.871, -9.353], [-2.131, 2.938, -9.332], [-6.174, 8.905, -9.33], [-10.387, 8.901, -9.344], [-4.148, 5.914, -7.278], [-0.013, 5.91, -7.262], [-8.287, 5.929, -7.253], [-8.305, 11.851, -7.251], [-2.074, 7.284, -7.272], [-6.213, 7.292, -7.268], [-2.089, 1.348, -7.26], [-10.373, 7.286, -7.278], [-8.308, 4.557, -5.193], [-6.231, 8.88, -5.193], [-4.154, 4.557, -5.193], [-6.231, 2.96, -5.193], [-8.308, 10.478, -5.193], [-10.385, 8.88, -5.193], [0.0, 4.557, -5.193], [-2.077, 2.96, -5.193], [-8.308, 5.92, -3.116], [-6.231, 7.283, -3.116], [-4.154, 5.92, -3.116], [-2.077, 7.283, -3.116], [-12.462, 5.92, -3.116], [-10.385, 7.283, -3.116], [0.0, 5.92, -3.116], [-2.077, 1.363, -3.116], [-8.308, 4.557, -1.038], [-6.231, 8.88, -1.038], [-4.154, 4.557, -1.038], [-6.231, 2.96, -1.038], [-8.308, 10.478, -1.038], [-10.385, 8.88, -1.038], [0.0, 4.557, -1.038], [-2.077, 2.96, -1.038], [-8.308, 5.92, 1.038], [-6.231, 7.283, 1.038], [-4.154, 5.92, 1.038], [-2.077, 7.283, 1.038], [-12.462, 5.92, 1.038], [-10.385, 7.283, 1.038], [0.0, 5.92, 1.038], [-2.077, 1.363, 1.038], [-8.308, 4.557, 3.116], [-6.231, 8.88, 3.116], [-4.154, 4.557, 3.116], [-2.077, 8.88, 3.116], [-8.308, 10.478, 3.116], [-10.385, 8.88, 3.116], [0.0, 4.557, 3.116], [-2.077, 2.96, 3.116], [-8.308, 5.92, 5.193], [-6.231, 7.283, 5.193], [-4.154, 5.92, 5.193], [-2.077, 7.283, 5.193], [-12.462, 5.92, 5.193], [-10.385, 7.283, 5.193], [0.0, 5.92, 5.193], [-2.077, 1.363, 5.193], [-8.32, 4.517, 7.218], [-4.12, 4.57, 7.24], [-8.341, 10.451, 7.245], [0.008, 4.59, 7.299], [-2.044, 8.902, 7.253], [-2.046, 2.965, 7.266], [-10.42, 8.861, 7.281], [-6.268, 8.862, 7.303], [-4.134, 5.981, 9.264], [-8.314, 5.865, 9.268], [-8.32, 11.744, 9.35], [0.028, 5.972, 9.392], [-10.422, 7.195, 9.31], [-2.029, 1.372, 9.342], [-2.042, 7.33, 9.334], [-6.249, 7.239, 9.373], [-8.382, 10.263, 11.34], [-4.069, 4.761, 11.345], [-8.407, 4.433, 11.306], [-1.952, 8.979, 11.369], [-2.039, 2.986, 11.409], [-10.531, 8.657, 11.478], [0.021, 4.773, 11.58], [-6.342, 8.527, 11.678], [-8.172, 6.071, 13.427], [-4.688, 5.863, 13.804], [-7.623, 10.264, 13.958], [-1.405, 5.37, 14.003], [-11.096, 7.479, 13.985], [-1.905, 2.098, 14.019], [-0.99, 8.529, 14.004], [1.684, 4.88, 14.059], [-4.213, 9.066, 14.142], [-6.511, 7.817, 14.294], [-2.799, 7.177, 15.58], [-6.592, 4.681, 15.535], [-3.338, 4.099, 15.563], [-9.776, 5.472, 15.544], [-9.414, 8.975, 15.63], [3.623, 6.202, 15.596], [-0.101, 3.492, 15.664], [0.416, 6.745, 15.669], [-7.852, 6.884, 16.814], [-4.763, 6.092, 17.041], [-7.427, 10.056, 17.087], [-5.187, 2.798, 17.104], [-11.115, 7.433, 17.122], [-1.929, 2.174, 17.177], [-1.462, 5.403, 17.18], [1.77, 4.828, 17.202], [-4.263, 9.364, 17.099], [-9.281, 8.739, 18.688], [-9.736, 5.454, 18.616], [-6.097, 8.058, 18.624], [-0.066, 3.459, 18.76], [3.624, 6.136, 18.719], [-3.31, 4.102, 18.714], [0.382, 6.763, 18.743], [-6.539, 4.8, 18.653], [-2.877, 7.403, 18.654], [-7.449, 10.058, 20.209], [-7.921, 6.765, 20.158], [-4.239, 9.385, 20.188], [1.78, 4.782, 20.284], [-11.134, 7.41, 20.245], [-1.466, 5.448, 20.269], [-1.921, 2.156, 20.295], [-4.694, 6.108, 20.199], [-5.168, 2.813, 20.23], [-9.316, 8.728, 21.795], [-9.759, 5.432, 21.74], [-6.086, 8.093, 21.76], [-0.072, 3.466, 21.872], [3.618, 6.108, 21.81], [-3.289, 4.12, 21.802], [0.387, 6.758, 21.828], [-6.532, 4.792, 21.721], [-2.847, 7.439, 21.779]]}}], "notes_on_the_results": {"notes": ["at electron barriers under 0.17 eV the Fermi level is inside r²SCAN's own conduction band, whose electrons may hold the barrier up", "the search could add or remove atoms at the chemical potentials given, as if from a reservoir, and the interface energy includes what that gained; had the two crystals been their only source, with pure elements left over or the alloy's proportions shifted, the same cells would give 1.00 J/m², or less if those elements reacted in turn", "the calculated gap is 0.2 to 0.4 eV narrower than the measured one"]}, "run_times": ["structure search with the learned potential PET-MAD, 5 runs (88 to 185 atoms): 369 to 815 s each on 16 vCPUs (AMD EPYC, Intel Xeon).", "r²SCAN relaxation in our DFT code, 2 runs (185 atoms): 138 to 142 s each on 60 vCPUs (AMD EPYC).", "r²SCAN single point in our DFT code (185 atoms): 791 s on 60 vCPUs (AMD EPYC).", "r²SCAN relaxation in our DFT code (120 atoms): 125 s on 16 vCPUs (AMD EPYC).", "r²SCAN single point in our DFT code (120 atoms): 234 s on 16 vCPUs (AMD EPYC).", "r²SCAN single point in our DFT code (185 atoms): 120 s on 60 vCPUs (AMD EPYC)."]}